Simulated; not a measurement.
{"formula": "Zn3AsIBr2", "space_group": "Pm", "property": "electric field gradients and quadrupole couplings", "method": {"name": "r²SCAN+rVV10", "program": "dft", "known_error": "In our tests on 74 crystals, 83 quadrupole couplings of various elements lay typically 10% from the measured ones, and within 25% four times in five, though small ones can be far off."}, "notes": ["The gradients are for atoms at rest. Vzz is the tensor's principal value of largest size. A coupling is the size of eQVzz/h, for the isotope's tabulated quadrupole moment Q (Stone, IAEA, INDC(NDS)-0833, 2021). A site's number counts its element's sites in the structure's order.", "Spin–orbit coupling is left out, which can move the gradients at and beside I. In our tests it moved some heavy elements' by next to nothing, and Bi's in Bi₂Se₃ by over half.", "The remaining notes are on the crystal's structure and ground state.", "The gap in r²SCAN+rVV10 is typically 20 to 30% too narrow, by our tests."], "caution": "Some of these results are doubtful; see the notes after them.", "values": {"sites": {"Zn1": {"Vzz_1e21_V_per_m2": -6.94, "asymmetry": 0.36, "isotope": "67Zn", "quadrupole_coupling_size_MHz": 20.5, "highest_NQR_line_MHz": 6.0}, "Zn2": {"Vzz_1e21_V_per_m2": -7.63, "asymmetry": 0.25, "isotope": "67Zn", "quadrupole_coupling_size_MHz": 22.5, "highest_NQR_line_MHz": 6.67}, "Zn3": {"Vzz_1e21_V_per_m2": -11.0, "asymmetry": 0.35, "isotope": "67Zn", "quadrupole_coupling_size_MHz": 32.6, "highest_NQR_line_MHz": 9.55}, "As": {"Vzz_1e21_V_per_m2": 3.21, "asymmetry": 0.94, "isotope": "75As", "quadrupole_coupling_size_MHz": 24.2, "highest_NQR_line_MHz": 13.7}, "I": {"Vzz_1e21_V_per_m2": -26.7, "asymmetry": 0.11, "isotope": "127I", "quadrupole_coupling_size_MHz": 445, "highest_NQR_line_MHz": 133}, "Br1": {"Vzz_1e21_V_per_m2": -24.8, "asymmetry": 0.7, "Vzz_axis": "along b", "isotope": "79Br", "quadrupole_coupling_size_MHz": 185, "highest_NQR_line_MHz": 99.9}, "Br2": {"Vzz_1e21_V_per_m2": -18.1, "asymmetry": 0.2, "Vzz_axis": "at 65° to its shortest bond (to Zn)", "isotope": "79Br", "quadrupole_coupling_size_MHz": 135, "highest_NQR_line_MHz": 68.0}}}, "structure": {"cell": {"a": 6.635, "b": 4.129, "c": 7.236, "beta": 90.05}, "sites": [["Zn", "1a", 0, 0, 0], ["Zn", "1a", 0.4872, 0, 0.7344], ["Zn", "1b", 0.0276, 0.5, 0.5764], ["As", "1a", 0.134, 0, 0.6991], ["I", "1b", 0.1361, 0.5, 0.2074], ["Br", "1a", 0.6354, 0, 0.0416], ["Br", "1b", 0.6375, 0.5, 0.5654]], "relaxed_in": "r²SCAN+rVV10", "starting_structure": "a calculated one, made by putting other elements into a structure from the Materials Project or the Crystallography Open Database and relaxing it with the learned potential PET-OMat"}, "ground_state": {"method": "r²SCAN+rVV10", "program": "dft", "energy_above_hull_meV_per_atom": 2, "magnetic_order": "none"}, "notes_on_the_results": {"notes": ["By Löwdin's projections, Br1's p orbital along the axis of Vzz holds 1.98 electrons, and the two across it 1.82 each on average; Br2's p orbital along the axis of Vzz holds 1.95 electrons, and the two across it 1.84 each on average. These counts move charge from anions to cations, so they compare only between sites with like neighbours, and to about 0.03 electron. In our tests an imbalance of under 0.2 electron followed the gradient poorly.", "Where the asymmetry is near 1, Vzz's sign and axis say little."]}, "run_times": {"this_property": ["r²SCAN+rVV10 single point with electric field gradients (7 atoms, 192 k-points): 39 s on 4 vCPUs (Intel Xeon).", "r²SCAN+rVV10 single point (7 atoms, 192 k-points): 55 s on 4 vCPUs (Intel Xeon).", "Together these used 6.3 vCPU-minutes."]}}